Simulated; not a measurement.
{"material": "amorphous SiO₂/largely crystalline HfO₂ with an oxide layer of 75% Sr and 25% Ba", "family": "dipole layers between amorphous silica and largely crystalline hafnia", "design": {"dopant": "Ba", "codopant": "Sr", "share": 75}, "added_cations_1e14_per_cm2": {"Ba": 1.81, "Sr": 5.44}, "method": "Learned potentials made this structure. NEP89 quenched the two films, and PET-MAD relaxed them, and then, with every mass set to 25 u, melted the middle of the stack at 5000 K, held it at 3200 K for 4.5 ps, cooled it to 1400 K in 9 ps and then to 100 K, and relaxed it. r²SCAN at 500 eV (PAW, Γ point, dipole correction) then relaxed it for up to 12 steps, towards 0.12 eV/Å. Atoms tagged 0 stayed where the potentials put them, and those tagged 2 moved as one body. The undoped stacks' and crystalline oxides' values were calculated beforehand in the DFT code, with the same PAW files. A threshold shift is the vacuum step of a blank, which is the same stack with a layer of HfO₂, less this stack's.", "check_against_measurements": "This method missed its check: for six elements, differences between mean shifts were 0.32 V off, where 0.25 was allowed and predicting no change gives 0.44. That supports a large change's direction, and not its size. The other quantities are unchecked. No measured shift was compared for Ba. Measured with Sr alone, in other stacks: the most negative of five caps of unknown dose (Kirsch et al., Applied Physics Letters, 2008), whose shifts were 0.25 to 0.6 V in size (Sivasubramani et al., VLSI Symposium 2007).", "limits": "There is no silicon channel, gate metal or fixed charge, and the layer was put at the interface by hand. The potentials have no explicit long-range electrostatics. PET-MAD's energies favour large dipoles more than r²SCAN's do, so it probably exaggerates differences between layers. The slab's free faces can set its gap. The melt's height is fixed by an assumed volume for each oxide, which the added thickness mostly repeats.", "note": "This is one small glass. Its step scatters from glass to glass by 0.6 to 1.2 V, depending on the layer, so only the mean of many is a prediction. A state's shares are as the DFT code divides it among the atoms, and another division would give other shares.", "zero_of_the_shifts": "The blank only adds HfO₂ to HfO₂, which should shift nothing, yet its vacuum step lies 0.26 ± 0.05 V from that of the stack with no layer, for an unknown cause. So the zero of these shifts is unsure by about that much, and those from the blank were mostly more negative than the measured ones.", "threshold_shift_of_all_cells_V": {"mean": -1.08, "standard_error": 0.088, "cells": 127, "mean_from_the_stack_with_no_layer": -0.823}, "r2SCAN": {"vacuum_step_hafnia_less_silica_eV": 1.278, "slab_gap_eV": 1.861, "highest_filled_state_shares": {"O": 0.95, "Si": 0.0, "Hf": 0.04, "Ba": 0.0, "Sr": 0.0}, "lowest_empty_state_shares": {"O": 0.55, "Si": 0.45, "Hf": 0.0, "Ba": 0.0, "Sr": 0.0}, "threshold_shift_V": -2.896, "largest_force_left_eV_per_angstrom": 0.109, "dopants": {"Ba": {"effective_coordination_number": 5.23, "oxygen_bond_angstrom": 2.685, "share_of_its_oxygens_on_Si": 0.18, "share_of_its_oxygens_on_Hf": 0.82}, "Sr": {"effective_coordination_number": 4.85, "oxygen_bond_angstrom": 2.464, "share_of_its_oxygens_on_Si": 0.33, "share_of_its_oxygens_on_Hf": 0.71}}, "Si_O_Si_bridges": 44, "oxygens_on_one_Si": 7, "O_O_bonds": 0}, "structure_from_the_learned_potentials": {"cell_angstrom": [10.5, 10.5, 29.0], "elements": "O O O O Si O Si O O O O O Si O O Si Si Si O Si Si O O O Si O Si O O Si O O O Si O O O O O Si Si O O Si O O O O O Si Si O O O O O O Si Si O Si O O O Si Si O O Si O O Si O O Hf Hf O O O O O O O O O Hf Hf O Hf O Hf Hf Hf Hf O O Hf O Hf O O O O O O O O Hf Hf O Hf Hf Hf O O O Hf O O O O O O Hf O Hf O O O O O O Hf Hf O O O Hf O O O O Hf Hf O O Ba Sr Ba Sr Sr Sr O O O O Sr O Sr O", "tags": "1011000011011110101110010000111011011111000100010111010000001110010100101121121211222112121112222122121112122222112222212112111112122121111222121111111111111111", "positions_angstrom": [[2.372, 5.354, 10.09], [8.443, 6.073, 7.661], [7.006, 3.372, 9.926], [5.27, 10.027, 11.81], [9.724, 2.888, 8.142], [2.887, 0.908, 7.847], [4.263, 3.494, 6.815], [10.034, 6.24, 5.651], [0.82, 9.245, 9.918], [2.243, 9.964, 11.955], [4.219, 4.968, 6.148], [10.319, 6.512, 9.915], [3.56, 1.679, 9.126], [8.622, 5.004, 13.531], [0.635, 1.465, 12.067], [7.697, 0.242, 5.672], [2.219, 1.115, 11.941], [8.454, 5.959, 6.028], [7.218, 1.026, 10.997], [9.869, 2.043, 12.877], [10.257, 4.857, 13.526], [3.634, 6.554, 8.009], [2.22, 6.694, 5.845], [0.418, 5.048, 11.987], [1.938, 1.7, 6.76], [7.77, 4.581, 5.438], [6.352, 8.117, 5.932], [4.83, 7.526, 5.787], [7.866, 5.769, 10.092], [5.875, 0.184, 10.542], [8.89, 2.771, 11.795], [3.028, 2.708, 6.059], [8.91, 8.802, 8.85], [9.156, 5.711, 9.083], [8.655, 2.882, 6.955], [9.139, 1.932, 9.32], [0.592, 5.692, 14.554], [10.433, 3.227, 13.853], [2.653, 1.748, 10.447], [8.08, 2.278, 10.501], [7.491, 9.409, 8.315], [9.236, 10.458, 5.228], [0.541, 7.594, 7.746], [1.052, 8.909, 11.522], [6.641, 9.567, 5.2], [3.904, 3.24, 8.407], [10.012, 4.357, 8.777], [6.617, 9.551, 9.644], [6.643, 8.289, 7.514], [3.7, 5.53, 9.257], [6.612, 4.831, 10.499], [7.041, 7.087, 13.307], [7.672, 0.173, 7.306], [1.739, 7.392, 11.506], [0.144, 10.117, 7.513], [0.609, 8.67, 5.345], [5.844, 3.1, 6.644], [0.024, 8.908, 8.594], [0.727, 7.261, 6.145], [7.322, 1.73, 5.12], [1.038, 6.066, 10.92], [9.105, 0.933, 13.764], [5.162, 5.33, 9.815], [1.306, 0.767, 5.588], [0.179, 10.134, 5.883], [7.052, 5.518, 13.411], [0.671, 2.4, 7.561], [6.368, 4.781, 12.068], [3.73, 6.478, 6.412], [7.495, 7.1, 5.386], [4.991, 1.074, 9.499], [7.357, 3.101, 6.026], [4.942, 5.437, 20.158], [2.19, 5.366, 19.538], [7.438, 7.197, 23.452], [8.84, 5.787, 18.571], [7.391, 5.571, 19.97], [8.586, 1.947, 23.88], [2.355, 7.378, 17.79], [8.912, 3.698, 22.067], [7.469, 1.992, 20.08], [2.419, 8.975, 19.744], [3.336, 5.443, 23.877], [0.939, 3.694, 21.874], [0.9, 8.946, 23.833], [1.331, 0.219, 19.691], [1.054, 3.75, 19.775], [8.588, 8.945, 23.88], [6.436, 3.747, 19.76], [6.187, 3.699, 21.867], [3.642, 8.966, 17.797], [3.909, 1.893, 18.236], [9.227, 9.085, 18.31], [7.439, 3.697, 23.453], [3.342, 8.95, 23.876], [6.146, 8.948, 23.821], [4.778, 8.949, 22.347], [3.247, 2.894, 16.616], [10.03, 8.947, 22.358], [3.341, 1.947, 23.876], [2.555, 0.294, 17.917], [3.658, 3.697, 22.059], [3.454, 9.001, 15.867], [6.267, 1.676, 15.066], [10.349, 8.996, 20.159], [3.662, 7.198, 22.067], [6.109, 4.992, 14.618], [4.778, 1.949, 22.346], [7.442, 0.196, 23.453], [0.897, 1.948, 23.835], [10.029, 1.948, 22.359], [2.191, 3.696, 23.457], [6.22, 0.321, 19.778], [10.466, 0.299, 18.221], [8.911, 7.2, 22.062], [6.141, 5.448, 23.824], [2.191, 7.197, 23.458], [6.188, 7.196, 21.865], [0.94, 7.2, 21.873], [5.393, 3.467, 18.061], [3.661, 0.2, 22.06], [8.896, 9.29, 16.327], [8.724, 1.733, 16.669], [2.196, 0.196, 23.458], [2.363, 2.165, 19.584], [6.059, 7.126, 19.724], [8.305, 5.834, 16.709], [7.792, 7.695, 18.758], [10.333, 1.915, 20.289], [0.894, 5.451, 23.825], [7.899, 10.496, 18.763], [8.584, 5.45, 23.876], [4.775, 5.446, 22.349], [1.284, 7.228, 19.588], [6.145, 1.95, 23.82], [4.952, 1.933, 20.175], [0.116, 3.354, 18.095], [9.008, 1.919, 18.695], [5.318, 8.986, 20.231], [8.914, 0.197, 22.067], [0.94, 0.196, 21.878], [6.189, 0.196, 21.867], [7.853, 0.473, 15.303], [10.025, 5.45, 22.352], [10.322, 7.262, 18.152], [10.266, 8.893, 12.42], [0.932, 1.86, 16.153], [6.876, 7.551, 15.921], [0.832, 7.849, 15.608], [3.751, 5.354, 17.798], [7.861, 9.038, 12.349], [4.556, 10.161, 14.062], [3.118, 1.652, 13.142], [10.232, 5.44, 20.186], [5.13, 7.421, 17.923], [6.805, 9.516, 14.522], [4.474, 3.159, 14.494], [8.117, 3.774, 18.51], [7.391, 3.704, 16.221], [5.107, 0.221, 18.073]]}, "structure_after_r2SCAN": {"cell_angstrom": [10.5, 10.5, 29.0], "elements": "O O O O Si O Si O O O O O Si O O Si Si Si O Si Si O O O Si O Si O O Si O O O Si O O O O O Si Si O O Si O O O O O Si Si O O O O O O Si Si O Si O O O Si Si O O Si O O Si O O Hf Hf O O O O O O O O O Hf Hf O Hf O Hf Hf Hf Hf O O Hf O Hf O O O O O O O O Hf Hf O Hf Hf Hf O O O Hf O O O O O O Hf O Hf O O O O O O Hf Hf O O O Hf O O O O Hf Hf O O Ba Sr Ba Sr Sr Sr O O O O Sr O Sr O", "tags": "1011000011011110101110010000111011011111000100010111010000001110010100101121121211222112121112222122121112122222112222212112111112122121111222121111111111111111", "positions_angstrom": [[2.384, 5.43, 10.11], [8.443, 6.073, 7.661], [6.965, 3.47, 9.963], [5.24, 10.135, 11.791], [9.724, 2.888, 8.142], [2.887, 0.908, 7.847], [4.263, 3.494, 6.815], [10.034, 6.24, 5.651], [0.8, 9.328, 9.902], [2.272, 10.157, 11.884], [4.219, 4.968, 6.148], [10.352, 6.569, 9.873], [3.59, 1.708, 9.101], [8.665, 5.232, 13.544], [0.686, 1.702, 11.988], [7.697, 0.242, 5.672], [2.262, 1.305, 11.914], [8.454, 5.959, 6.028], [7.214, 1.117, 10.995], [9.929, 2.279, 12.809], [10.301, 5.089, 13.541], [3.634, 6.554, 8.009], [2.22, 6.694, 5.845], [0.439, 5.229, 11.99], [1.938, 1.7, 6.76], [7.77, 4.581, 5.438], [6.352, 8.117, 5.932], [4.83, 7.526, 5.787], [7.903, 5.832, 10.084], [5.888, 0.24, 10.527], [8.908, 2.956, 11.724], [3.028, 2.708, 6.059], [8.91, 8.782, 8.807], [9.184, 5.734, 9.086], [8.655, 2.882, 6.955], [9.09, 1.962, 9.309], [0.688, 5.917, 14.523], [10.457, 3.451, 13.801], [2.703, 1.87, 10.406], [8.06, 2.378, 10.5], [7.491, 9.409, 8.315], [9.236, 10.458, 5.228], [0.541, 7.594, 7.746], [1.129, 9.05, 11.507], [6.641, 9.567, 5.2], [3.904, 3.24, 8.407], [10.012, 4.357, 8.777], [6.655, 9.604, 9.65], [6.643, 8.289, 7.514], [3.724, 5.641, 9.322], [6.639, 4.945, 10.546], [7.212, 7.398, 13.128], [7.672, 0.173, 7.306], [1.819, 7.535, 11.409], [0.144, 10.117, 7.513], [0.609, 8.67, 5.345], [5.844, 3.1, 6.644], [0.024, 8.908, 8.594], [0.727, 7.261, 6.145], [7.322, 1.73, 5.12], [1.072, 6.201, 10.909], [9.175, 1.134, 13.639], [5.181, 5.422, 9.853], [1.306, 0.767, 5.588], [0.179, 10.134, 5.883], [7.133, 5.856, 13.389], [0.671, 2.4, 7.561], [6.413, 4.992, 12.114], [3.73, 6.478, 6.412], [7.495, 7.1, 5.386], [5.023, 1.085, 9.428], [7.357, 3.101, 6.026], [5.159, 6.019, 19.986], [2.4, 5.905, 19.376], [7.659, 7.781, 23.303], [9.057, 6.311, 18.431], [7.608, 6.136, 19.822], [8.807, 2.532, 23.731], [2.541, 7.9, 17.668], [9.133, 4.283, 21.918], [7.676, 2.543, 19.931], [2.606, 9.523, 19.597], [3.557, 6.028, 23.729], [1.16, 4.279, 21.726], [1.12, 9.531, 23.684], [1.534, 0.785, 19.572], [1.259, 4.304, 19.629], [8.808, 9.53, 23.732], [6.649, 4.313, 19.623], [6.408, 4.284, 21.719], [3.787, 9.507, 17.699], [4.126, 2.452, 18.119], [9.436, 9.623, 18.205], [7.66, 4.282, 23.305], [3.563, 9.535, 23.728], [6.367, 9.533, 23.673], [4.999, 9.534, 22.198], [3.449, 3.414, 16.465], [10.251, 9.532, 22.209], [3.562, 2.532, 23.727], [2.766, 0.868, 17.833], [3.879, 4.282, 21.91], [3.47, 9.566, 15.78], [6.434, 2.116, 14.924], [10.544, 9.563, 20.018], [3.883, 7.782, 21.918], [6.166, 5.472, 14.624], [4.998, 2.534, 22.198], [7.662, 0.78, 23.305], [1.118, 2.533, 23.686], [10.25, 2.533, 22.21], [2.412, 4.28, 23.308], [6.418, 0.883, 19.633], [10.671, 0.846, 18.091], [9.132, 7.785, 21.913], [6.362, 6.032, 23.675], [2.412, 7.782, 23.309], [6.409, 7.78, 21.717], [1.161, 7.784, 21.724], [5.612, 4.025, 17.913], [3.882, 0.784, 21.911], [9.129, 9.774, 16.206], [8.898, 2.221, 16.526], [2.417, 0.781, 23.31], [2.571, 2.746, 19.453], [6.27, 7.695, 19.585], [8.576, 6.313, 16.542], [7.979, 8.219, 18.543], [10.54, 2.48, 20.139], [1.115, 6.036, 23.677], [8.097, 11.023, 18.63], [8.805, 6.034, 23.728], [4.996, 6.031, 22.2], [1.482, 7.754, 19.464], [6.366, 2.534, 23.672], [5.166, 2.509, 20.02], [0.315, 3.888, 17.945], [9.212, 2.458, 18.569], [5.516, 9.558, 20.072], [9.135, 0.782, 21.919], [1.161, 0.781, 21.729], [6.41, 0.781, 21.718], [7.994, 0.896, 15.276], [10.246, 6.035, 22.204], [10.523, 7.806, 18.023], [10.394, 8.999, 12.465], [1.159, 2.301, 16.088], [7.07, 7.991, 15.929], [0.928, 8.186, 15.534], [3.979, 5.904, 17.65], [8.029, 9.412, 12.438], [4.718, 10.603, 14.085], [3.166, 1.904, 13.077], [10.45, 6.018, 20.028], [5.312, 8.002, 17.78], [6.929, 9.906, 14.528], [4.616, 3.574, 14.36], [8.33, 4.316, 18.379], [7.571, 4.183, 16.12], [5.318, 0.795, 17.908]]}, "run_times": ["melt and quench of 2 cells with the learned potential PET-MAD, 64 runs (160 atoms): 2,636 to 7,212 s each on 4 vCPUs (AMD EPYC, Intel Xeon).", "r²SCAN relaxation, 127 runs (160 atoms): 93 to 1,221 s each on 16 vCPUs (AMD EPYC, Intel Xeon).", "HSE06 single point, 4 runs (160 atoms): 686 to 1,504 s each on 16 vCPUs (AMD EPYC, Intel Xeon)."]}